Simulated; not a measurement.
{"formula": "TiVSn4", "space_group": "I4/mcm", "property": "magnetic ground state among collinear orders", "method": {"name": "r²SCAN", "program": "dft", "known_error": "On metals of V to Ni other than oxides and halides in our tests, it told rightly whether a magnet has a net moment or is an antiferromagnet in 82 of 96, made strong magnets' net moments 14% too large on average, and gave moments to 13 of 22 that have no magnetic order. Its competing phases and elements may have used any of our builds. Put on one zero, their energies agreed within 0.13 meV per atom in nine of ten, but about one magnetic run in fifty ended in another state."}, "notes": ["The moments are spins alone, and a site's is that within a sphere whose radius is about 0.4 of its atom's shortest bond.", "The values with spin–orbit coupling rest on a further run, with no atom moved and the spins started along c. All the others leave it out.", "Moments that are too large can reverse the polarisation's sign, as they do in iron.", "r²SCAN puts grey tin, the reference for Sn, about 0.1 eV per atom too far below white tin, the metal (against the real difference in Mehl et al., arXiv:2010.07168). So a metal's formation energy can be about 0.1 eV too high for each Sn atom, as our fit to measured intermetallics also finds, with a wide scatter. That changes its energy above the hull only where elemental Sn is a competing phase.", "In our tests r²SCAN made most magnetic metals' net moments too large, a few by over half. A weak moment can be several times too large, and even a large one may not be real."], "caution": "Some of these results are doubtful; see the notes after them.", "structure": {"cell": {"a": 6.782, "c": 11.398}, "sites": [["Ti", "4c", 0, 0, 0], ["V", "4a", 0, 0, 0.25], ["Sn", "16l", 0.1615, 0.6615, 0.1335]], "relaxed_in": "r²SCAN", "starting_structure": "a calculated one from the Alexandria database"}, "values": {"magnetic_order": "ferrimagnetic", "kind_of_order_is_decided_in_this_method": true, "net_moment_μB_per_formula_unit": 0.77, "magnetisation_T": 0.069, "site_moments_μB": {"Ti": -1.02, "V": 1.83}, "spin_polarisation_at_fermi_level_percent": -56, "with_spin_orbit": {"sizes_of_spin_moments_μB": {"Ti": 1.06, "V": 1.84}, "net_spin_moment_μB_per_formula_unit": 0.71}, "without_it_on_the_same_k_points": {"sizes_of_spin_moments_μB": {"Ti": 1.06, "V": 1.84}, "net_spin_moment_μB_per_formula_unit": 0.71}, "list_of_orders": [{"order": "the ground state's order (spins opposed in all of the Ti–V pairs at 2.85 Å, none of the Ti–Ti pairs at 4.80 Å, none of the V–V pairs at 4.80 Å and none at 5.70 Å)", "energy_meV_per_magnetic_atom": 0}, {"order": "spins opposed in all of the Ti–V pairs at 2.85 Å, half of the Ti–Ti pairs at 4.80 Å, half of the V–V pairs at 4.80 Å and none at 5.70 Å (0.6 μB on Ti and 1.4 μB on V)", "energy_meV_per_magnetic_atom": 66}, {"order": "spins opposed in half of the Ti–V pairs at 2.85 Å, all of the Ti–Ti pairs at 4.80 Å, none of the V–V pairs at 4.80 Å and all at 5.70 Å (0.5 μB on Ti)", "energy_meV_per_magnetic_atom": 72}]}, "ground_state": {"method": "r²SCAN", "program": "dft", "energy_above_hull_meV_per_atom": 60}, "notes_on_the_results": {"notes": ["By their coarse meshes of k-points, the list's energies can be several meV off.", "The polarisation is averaged over about 0.1 eV, and is negative since it favours the minority spin.", "Spins are opposed in all of the Ti–V pairs at 2.85 Å.", "This is the lowest state found from 12 collinear starts. The list's distances and energies, per Ti or V atom, are from rougher runs with fewer k-points, on the structure relaxed from parallel spins. Some spins of a parallel start turned over by themselves, so there is no relaxed parallel state to compare with. The list leaves out further states, from +77 up."]}}